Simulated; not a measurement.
{"formula": "ZnSnSbAs", "space_group": "Cc", "property": "point defect", "of": {"defect": "Li on Zn's site"}, "method": {"name": "r²SCAN+rVV10 supercell at one k-point, searched from several starting structures in PBEsol, corrected for its size, and set against HSE06's band edges", "program": "VASP 6.6.1, with our DFT code for the band edges and the permittivity, and pydefect 0.10.1 for the correction", "known_error": "Twenty-four acceptors' levels were 0.26 eV from measured ones on average, and mostly too deep; formation energies were 0.5 eV off for Schottky and Frenkel pairs, nearly all in halides, and a like calculation of neutral oxygen vacancies was 0.8 eV off."}, "notes": ["Charges from +1 to −1 were calculated, in a supercell of 48 atoms whose images lie 11.3 Å apart. There, at one mean-value k-point, away from Γ, VASP relaxed eight defect structures with PBEsol, and then, with r²SCAN+rVV10, the best at each charge that the defect held. A relaxation stops, often at its first step in the second functional, once it is predicted to gain under 4 meV more in the first or 8 meV in the second, and that gain is counted. One that runs out of steps may have up to 50 meV left. The size correction (after Kumagai and Oba) uses a static permittivity of 14.4 to 17.0 by axis, from our DFT code's perturbation theory with r²SCAN. That functional gives this crystal a direct gap of only 0.19 eV, so the permittivity is a rough one, from a coarse k-mesh that avoids the points of high symmetry.", "Only the nearest neighbours are listed, so longer bonds may be left out.", "The remaining notes are on the crystal's structure and ground state.", "The ground state's two gaps alone don't show whether spin–orbit coupling has inverted the bands.", "With spin–orbit coupling a gap in r²SCAN+rVV10 is usually too narrow, unless the bands are inverted, so it needn't be nearer the real one than the gap without."], "caution": "The crystal's structure or ground state is in some doubt; see the notes after the results.", "structure": {"cell": {"a": 8.575, "b": 8.574, "c": 7.418, "beta": 125.18}, "sites": [["Zn", "4a", 0, 0.1393, 0], ["Sn", "4a", 0.025, 0.3851, 0.5], ["Sb", "4a", 0.1249, 0.1114, 0.7507], ["As", "4a", 0.1498, 0.3632, 0.2494]], "relaxed_in": "r²SCAN+rVV10", "starting_structure": "a calculated one from the Open Quantum Materials Database"}, "values": {"host_band_gap_eV": 0.51, "stable_charges": [0, -1], "transition_levels": [{"charges": "0/-1", "above_valence_band_eV": 0.01, "below_conduction_band_eV": 0.5, "kind": "shallow acceptor"}], "formation_energy_with_fermi_level_at_valence_band_top_eV": {"0": 0.9, "-1": 0.91}, "formation_energy_with_fermi_level_in_mid_gap_eV": 0.65, "growth_for_these_energies": {"favours_the_defect": "most", "chemical_potentials_from_elements_at_0_K_eV": {"Li": -1.19, "Zn": -0.32}, "in_equilibrium_with": ["the phases into which the crystal would decompose, in its place", "elemental Sb", "solid ZnSnAs₂ from the Materials Project", "solid ZnSnSb₂ from the Materials Project", "solid SnSb from the Materials Project", "solid LiZnAs from the Materials Project"]}}, "ground_state": {"method": "r²SCAN+rVV10", "program": "our DFT code", "energy_above_hull_meV_per_atom": 12, "magnetic_order": "none"}, "notes_on_the_results": {"notes": ["Aligned by the mean electrostatic potential, HSE06's valence-band top lies 0.14 eV below r²SCAN+rVV10's, and its conduction-band bottom 0.20 eV above r²SCAN+rVV10's, whose gap is 0.17 eV with the supercell's settings. These values leave out spin–orbit coupling, which narrows the ground state's gap by 0.11 eV. Unless it is said below, a deep level stays put while those edges move, so its depth changes by that edge's shift.", "The level (0/−1) is shallow: no deeper state of its hole was found by a search that began in PBEsol, and a hydrogen-like model with a calculated band mass of 0.27 free-electron masses binds it by roughly 0.015 eV.", "At a charge of −1, it has 2 As at 2.45 Å and 2 Sb at 2.64 Å, where Zn had 2 As at 2.46 Å and 2 Sb at 2.63 Å.", "These energies put the crystal 12 meV per atom above its competing phases of other formulas, which is within the functional's error, so it is taken as level with them, which narrows the chemical potentials' range or fixes them.", "The remaining notes are on the crystal's structure and ground state.", "In r²SCAN+rVV10, a gap as narrow as this crystal's is often half the real one, or less."]}, "run_times": {"this_property": ["Our DFT code, r²SCAN single point, 2 runs (8 atoms): 11 s (45 k-points) and 29 s (180 k-points) on 4 vCPUs (AMD EPYC).", "Our DFT code, r²SCAN single point with band energies (8 atoms, 5×5×5 k-mesh, bands at 194 k-points): 17 s on 16 vCPUs (AMD EPYC).", "Our DFT code, r²SCAN single point with band energies, 2 runs (8 atoms, 5×5×5 k-mesh): 19 s (bands at 5 k-points) and 26 s (bands at 20 k-points) on 4 vCPUs (AMD EPYC).", "Our DFT code, HSE06 single point with band energies, 2 runs (8 atoms, 75 k-points): 2.2 min (bands at 3 k-points) and 3.0 min (bands at 5 k-points) on 16 vCPUs (AMD EPYC).", "Our DFT code, r²SCAN single point with band energies (8 atoms, 75 k-points, bands at 4 k-points): 13 s on 4 vCPUs (AMD EPYC).", "Our DFT code, r²SCAN DFPT permittivity and Born charges with their ground state (8 atoms, 36 k-points): 1.9 min on 16 vCPUs (AMD EPYC).", "Our DFT code, r²SCAN DFPT Γ-point phonons with their ground state (8 atoms, 36 k-points): 28 s on 16 vCPUs (AMD EPYC).", "pydefect, finite-size charge corrections, 7 runs: 2 to 3 s each on 4 vCPUs (AMD EPYC), summing to 15 s.", "Its runs, timed or not, include those on the perfect crystal, and any on an element, but not those behind its hull of competing phases."]}}